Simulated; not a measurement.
{"step": "RuOF4* → RuF4* + O*", "covered_by": "Zn*, 16 in the cell, or 15.7 a nm²", "face": "Ru(0001)", "about": "Part of a network of reactions for the thermal atomic layer deposition of Ru on itself. The slab was cut from the crystal at rev-vdW-DF2's lattice (a = 2.711, c = 4.276 Å), and is 6.4 Å thick, with its lowest 50% of atoms held. In rev-vdW-DF2's tests of this slab with Cl, CO and an adatom, a finer k-mesh than the energies' moved an energy of adsorption by up to 0.01 eV (0.5%), a wider cell (where the site was the same) by 0.01 eV (0.6%), and more held layers by 0.07 eV (3.3%), where the percentages are of those energies' mean size.", "method": "Plane-wave PAW DFT in our DFT code. rev-vdW-DF2 made the structures and vibrations, from starts that learned potentials proposed, and r²SCAN+rVV10, optB88-vdW and RPBE are single points on those structures. optB88-vdW is close kin to rev-vdW-DF2, so their agreement shows little. RPBE has no dispersion, so it binds large fragments too weakly, to the slab and to each other. A star marks what is adsorbed. Energies are electronic, with no zero-point energy unless they say so. PET-MAD ran with D3 dispersion. The slab is Ru64, with its lowest 32 atoms held, in a cell of 1.02 nm² by 25 Å, with a dipole correction. Its k-mesh is 2×2 shifted for structures and 3×3 shifted for energies, which are extrapolated from a Gaussian smearing of 0.2 eV. Each energy had a search for lower electronic states. rev-vdW-DF2's also tested for a magnet, and the other methods have spin only where it found one. In a bond or a structure the slab's atoms are marked (s) and the layer's (l), and z is from the slab's highest atom under the layer alone. Atoms count as bonded within 1.22 times the sum of their covalent radii plus 0.1 Å, and hollows of different stacking aren't told apart. Wavenumbers are with the slab held still, so by the reduced mass the stretch of a bond to one of its atoms is too low, by up to about half where that atom is much the lighter. The layer is held still too, so the stretch of a heavy atom's bond to one of its light atoms can be several times too low. The layer serves as the surface. Its atoms stay near their places in the lowest arrangement found in which all touch the slab, and none of the slab's moves by over about 1.8 Å. Each energy is taken against that layer alone. Whatever the equation names is added to the whole layer. Whether such a layer would form, or last at a process's temperature, isn't tested here. Each reactant and product is at its lowest found, in a cell of its own with the whole layer.", "the_layer_alone_in_rev-vdW-DF2": {"copies_by_their_bonds": {"Zn to 3 Ru": 16}, "contacts_of_bonding_length_between_copies": {"Zn–Zn": 48}}, "search": "The learned potential PET-MAD began 18 scans and 40 guesses with the bonds half made, and refined the lowest. Another search began from a low pose of RuOF4* that DFT had relaxed, and DFT also tried pulling that apart. DFT tried only the lowest few paths, and a lower one may exist. Moves between sites are taken to be faster than the step.", "known_errors": ["Against 15 barriers of small molecules on Ru, Rh, Ir and NiAl, derived from measurements (three are those of functionals that match molecular beams, one of them RPBE), the mean absolute error was 0.41 eV (46% of the mean size) in rev-vdW-DF2, 0.50 (55%) in r²SCAN+rVV10, 0.35 (39%) in optB88-vdW and 0.16 (18%) in RPBE. On average rev-vdW-DF2 put the 7 from the gas 0.56 eV (77%) too low, the 5 splittings on the surface 0.29 eV (31%) too low and the 3 recombinations 0.28 eV (22%) too high. In rev-vdW-DF2, 29 differences between them of over 0.2 eV (0.87 on average) were 58% off, and 86% had the right sign. So rev-vdW-DF2 missed our pass mark (0.2 eV and 25%, with differences under 50% off and 85% right in sign). RPBE met it. Trends between faces are barely tested. No measured case had a halogen, a precursor or a large ligand, or was on Mo or a silicide.", "In all 26 whole reactions that were checked against tabulated enthalpies (of metal halides, carbonyls and RuO₄), all four methods put the way from the gaseous precursor to the film too far uphill, by a mean 1.6 to 1.9 eV a molecule (47% to 57% of the mean size). Their spread doesn't show this error, and how it's shared among the steps is unknown.", "That check is of clean faces. Among spectators only two values were checked, water's binding among O on Ru and CO's barrier to burning among O on Rh (with 0.44 of a layer, against the measured 0.5), and the mean absolute error was 0.18 eV (20% of the mean size) in rev-vdW-DF2, 0.33 (37%) in r²SCAN+rVV10, 0.18 (21%) in optB88-vdW and 0.27 (30%) in RPBE. These are too few for a pass.", "A lower arrangement may exist. A fragment that is no step's reactant has seldom had such a start.", "Of 161 random states and tops on covered faces, a search twice as long from another seed found one lower by over 0.1 eV for 29 (18%), by 1.12 eV at most, and only a higher one for 25. It found one for 1 of the 2 that had none.", "In 14 random cases with no spin in the narrower cells, VASP's r²SCAN+rVV10 gave the saddles' heights over their two ends within 0.008 eV of this program's on average (1.0% of their mean size), and 0.04 eV at worst."], "outcome": "The top is a saddle that was converged on DFT's forces, with a negative curvature along its mode. DFT relaxations from its two sides gave the structures before and after it. Those could stop at 0.05 eV/Å, so either may be a shelf and no true minimum.", "top_above_the_reactants_eV": {"covered": {"rev-vdW-DF2": 0.44, "r²SCAN+rVV10": 0.31, "optB88-vdW": 0.43, "RPBE": 0.94, "range": "0.63 eV, 119% of their mean size (0.13 eV without RPBE)"}, "clean": {"rev-vdW-DF2": 0.06, "r²SCAN+rVV10": 0.02, "optB88-vdW": 0.05, "RPBE": 0.04}}, "top_above_the_free_molecule_eV": {"covered": {"rev-vdW-DF2": -2.36, "r²SCAN+rVV10": -3.41, "optB88-vdW": -2.62, "RPBE": -0.7, "range": "2.71 eV, 119% of their mean size (1.05 eV without RPBE)", "signs": "agree"}, "clean": {"rev-vdW-DF2": -4.55, "r²SCAN+rVV10": -5.38, "optB88-vdW": -4.64, "RPBE": -2.94}}, "rise_of_the_top_from_the_clean_face_eV": {"rev-vdW-DF2": 2.19, "r²SCAN+rVV10": 1.97, "optB88-vdW": 2.02, "RPBE": 2.24, "range": "0.27 eV, 13% of their mean size (0.22 eV without RPBE)", "signs": "agree"}, "rates": {"about": "By transition-state theory, at kT/h over the highest in free energy of the top and the two sides, with no tunnelling, diffusion or count of equivalent paths. Where two fragments meet, a constant is per site, and is to be multiplied by both coverages. The adsorbate's atoms vibrate harmonically on a rigid slab, with imaginary modes and those under 50 cm⁻¹ raised to that, which understates the entropy of what is loosely bound. They leave out the layer's own vibrations and the entropy of its arrangements. The products apart have no energy here, so no rise to them is counted.", "°C": [200, 300, 400], "forward": {"rev-vdW-DF2_zero_point_change_to_the_top_eV": -0.02, "rev-vdW-DF2_prefactor_over_the_top_at_300_°C_per_s": "3.7e+11", "log10_rate_constant_per_s": {"rev-vdW-DF2": [7.1, 7.9, 8.4], "r²SCAN+rVV10": [8.5, 9.0, 9.4], "optB88-vdW": [7.1, 7.9, 8.5], "RPBE": [1.8, 3.5, 4.7], "range": [6.7, 5.5, 4.7], "range_without_RPBE": [1.4, 1.1, 1.0]}}, "from_the_gas": {"about": "Of an ideal gas that is trapped at every collision, and then either leaves or takes this step, on 15 sites a nm².", "collisions_per_site_and_s_at_10_Pa": [5800.0, 5300.0, 4900.0], "log10_chance_per_collision": {"rev-vdW-DF2": [0.0, 0.0, 0.0], "r²SCAN+rVV10": [0.0, 0.0, 0.0], "optB88-vdW": [0.0, 0.0, 0.0], "RPBE": [0.0, 0.0, -0.1], "range": [0.0, 0.0, 0.1], "range_without_RPBE": [0.0, 0.0, 0.0]}}}, "in_rev-vdW-DF2": {"apart": {"RuOF4*": "F to 1 Zn (×2); O to 3 Zn"}, "along_the_path": {"before": {"eV_against_the_top_on_the_structures_mesh": -0.06, "parting_Ru1–O6_Å": 2.11, "bonded": "Ru to 1 Zn; F to 1 Zn (×4); O to 3 Zn"}, "top": {"eV_against_the_top_on_the_structures_mesh": 0.0, "parting_Ru1–O6_Å": 2.39, "bonded": "Ru to 3 Zn; F to 1 Zn (×4); O to 3 Zn"}, "after": {"eV_against_the_top_on_the_structures_mesh": -0.58, "parting_Ru1–O6_Å": 3.49, "bonded": "Ru to 3 Zn; F to 1 Zn (×2); O to 3 Zn"}}, "at_the_top": {"bonds_to_the_slab_Å": {"Ru1–Zn(l)": [2.37, 2.94, 2.94], "F2–Zn(l)": [2.06], "F3–Zn(l)": [2.06], "F4–Zn(l)": [2.11], "F5–Zn(l)": [2.11], "O6–Zn(l)": [1.96, 1.96, 2.02]}, "own_bonds_Å": {"Ru1–F2": 2.01, "Ru1–F3": 2.01, "Ru1–F4": 2.05, "Ru1–F5": 2.05, "Ru1–O6": 2.39}, "bader_charge_e": -2.43, "bader_charges_e": {"Ru1": 1.16, "F2": -0.64, "F3": -0.63, "F4": -0.65, "F5": -0.65, "O6": -1.02}, "work_function_eV": {"the_layer_alone": 4.74, "with_it": 5.54}, "moment_of_the_cell_μB": 0.26, "wavenumbers_cm-1": "245i 52 92 128 171 181 201 208 250 278 293 320 330 350 375 414 445 465", "structure_Å": "Ru1 0.00 0.00 4.17; F2 1.98 -0.32 4.26; F3 0.71 1.88 4.26; F4 -1.64 1.22 4.18; F5 0.24 -2.03 4.18; O6 -1.90 -1.10 3.25; Zn(l) 2.17 -0.33 2.22; Zn(l) -0.59 -0.35 1.91; Zn(l) 0.81 2.04 2.22; Zn(l) -1.99 2.05 2.27; Zn(l) 0.79 -2.75 2.27; Zn(l) -1.97 -2.81 2.28; Zn(l) -3.41 -0.30 2.28"}}, "notes": ["RuOF4* is bound differently on the clean face (Ru to 3 Ru; F to 1 Ru (×3); O to 2 Ru), so the two faces' values are of unlike states.", "RuOF4* is taken as it lands from the gas, with no full bond from its Ru to the slab. A form with one may be much lower, and may be the one in which it lands on another face."], "doubts": ["Some of these results are doubtful; see the notes after them."], "notes_on_the_results": {"doubts": ["In rev-vdW-DF2 2 of 5 starts of RuOF4* didn't stay as they were. The lowest of those became RuOF3* + F*, 0.78 eV below the given state, which may be short-lived."]}, "run_times": ["a search for a fragment's layers with the learned potential PET-MAD (82 atoms): 614 s on 16 vCPUs (AMD EPYC).", "anneals by molecular dynamics, and relaxations with a learned potential, and not DFT (80 atoms): 106 s on one shared H100.", "relaxations with a learned potential, and not DFT (80 atoms): 1 s on one shared H100.", "rev-vdW-DF2 relaxation of a slab in our DFT code, 3 runs (80 atoms): 33 to 118 s each on 16 vCPUs (AMD EPYC, Intel Xeon).", "rev-vdW-DF2 single point on a slab in our DFT code, with a search for lower electronic states, 4 runs (80 to 86 atoms): 26 to 1,460 s each on 16 vCPUs (AMD EPYC, Intel Xeon).", "a search for a fragment's poses with the learned potential PET-MAD (86 atoms): 1,151 s on 16 vCPUs (Intel Xeon).", "a search for a step's saddles with the learned potential PET-MAD, 2 runs (86 atoms): 608 to 774 s each on 16 vCPUs (Intel Xeon).", "rev-vdW-DF2 search for a saddle and its ends in our DFT code, with the learned potential PET-MAD choosing the steps, 3 runs (86 atoms): 1,722 to 12,688 s each on 16 vCPUs (Intel Xeon).", "r²SCAN+rVV10 single point on a slab in our DFT code, with a search for lower electronic states, 2 runs (80 to 86 atoms): 198 to 3,321 s each on 16 vCPUs (Intel Xeon).", "optB88-vdW single point on a slab in our DFT code, with a search for lower electronic states, 2 runs (80 to 86 atoms): 58 to 568 s each on 16 vCPUs (AMD EPYC, Intel Xeon).", "RPBE single point on a slab in our DFT code, with a search for lower electronic states, 2 runs (80 to 86 atoms): 85 to 381 s each on 16 vCPUs (AMD EPYC, Intel Xeon).", "rev-vdW-DF2 force constants of an adsorbate by finite differences in our DFT code (86 atoms): 1,235 s on 16 vCPUs (AMD EPYC)."]}